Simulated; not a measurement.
{"material": "amorphous Al₈₀Hf₂₀ oxynitride with 50% N", "family": "amorphous high-κ oxides", "design": {"base": "Al", "second": "Hf", "second_percent": 20, "third": null, "third_percent": 0, "fourth": null, "fourth_percent": 0, "nitrogen": 50}, "nominal_atomic_percent": {"Al": 35.09, "Hf": 8.77, "N": 28.07, "O": 28.07}, "method": "The learned potential PET-MAD-S 1.6 cooled 6 melts of about 99 atoms (starting temperature 4000 to 4400 K) at 88 to 280 K/ps, with its pressure corrected to DFT's, to 45% of their starting temperature, and then to 300 K in a few ps. r²SCAN+rVV10 then relaxed each glass's atoms and volume at 0 K. Springs kept the hot anions from pairing. So fast a quench leaves more disorder than a real glass has, and the composition may really crystallise or unmix. VASP then calculated the cells in r²SCAN+rVV10 at one k-point, without spin. A cell counts as relaxed if no force is over 0.15 eV/Å. A learned potential proposes how the ions follow a strain or a field, and directions in which it slides are pinned. That can leave one cell's modulus a fifth too high. The moduli are Voigt's averages, an upper bound. Neighbours are counted within 1.32 times the cation's usual distance to its three nearest anions, and their means are over the cations. The mean bond length averages each kind of bond's median. The formation energy is from the elements' crystals and molecules, whose runs had their own cutoff and k-meshes, with no correction. The electrons' responses are plain r²SCAN's. The spectrum is of independent electrons on a finer mesh, with the empty bands raised by HSE06's shift. Tauc's line is fitted where α is 30,000 to 200,000 per cm, and no gap is given where it ends well below the cells' lowest transitions. The index is at 633 nm, from ε∞ in a finite field, with that spectrum's dispersion.", "check_against_measurements": {"summary": "Against measurements on dense films and bulk glasses of oxides and oxynitrides, this method's mean error, and its root-mean-square error in a change, were: density 1% low and 5% (45 cases); Young's modulus 18% low and 21% (29 cases); index 1% high and 3% (34 cases); dielectric constant κ 3% low and 37% (76 cases); Tauc gap 13% low and 23% (31 cases, and 1 with no value). Over amorphous materials of all sorts, they were 1% high and 2% for 50 bond lengths, and 1% high and 13% for 53 coordination numbers. No formation energy or thermal conductivity was compared.", "properties": {"density": {"bar": "met", "least_change_taken_as_resolved": "12%"}, "Young's modulus": {"bar": "missed, with an error in a change of 21% (23% among films), against a bar of 11% and 64% for predicting no change", "least_change_taken_as_resolved": "26%"}, "refractive index": {"bar": "missed, with an error in a change of 4.1% among films, against a bar of 3.5% and 19% for predicting no change", "least_change_taken_as_resolved": "7%"}, "dielectric constant κ": {"bar": "missed, with an error in a change of 37% (45% among films), against a bar of 15% and 90% for predicting no change", "least_change_taken_as_resolved": "57%"}, "Tauc gap": {"bar": "missed, with an error in a change of 23%, against a bar of 9% and 39% for predicting no change", "least_change_taken_as_resolved": "26%"}, "mean bond length": {"bar": "missed, with an error in a change of 2.7% among films, against a bar of 2% and 22% for predicting no change", "least_change_taken_as_resolved": "4%"}, "mean coordination number": {"bar": "missed, with an error in a change of 13% (15% among films), against a bar of 10% and 69% for predicting no change", "least_change_taken_as_resolved": "17%"}}}, "density_g_per_cm3": {"mean": 4.863, "standard_error": 0.079, "cells": 6}, "youngs_modulus_gpa": {"mean": 184.398, "standard_error": 6.999, "cells": 6}, "refractive_index": {"mean": 2.017, "standard_error": 0.008, "cells": 4}, "static_dielectric_constant": {"mean": 12.354, "standard_error": 0.44, "cells": 4}, "tauc_gap_ev": {"mean": 3.999, "standard_error": 0.049, "cells": 4}, "mean_coordination": {"mean": 4.594, "standard_error": 0.046, "cells": 6}, "mean_bond_length_angstrom": {"mean": 1.928, "standard_error": 0.005, "cells": 6}, "formation_energy_ev_per_atom": {"mean": -2.3, "standard_error": 0.012, "cells": 6}, "reuss_lower_bound_on_youngs_modulus_gpa": 171.351, "neighbours": {"Al": {"N": {"number": 2.368, "median_distance_angstrom": 1.88}, "O": {"number": 1.923, "median_distance_angstrom": 1.818}}, "Hf": {"N": {"number": 3.288, "median_distance_angstrom": 2.159}, "O": {"number": 2.519, "median_distance_angstrom": 2.146}}, "N": {"Al": {"number": 2.964, "median_distance_angstrom": 1.88}, "Hf": {"number": 1.024, "median_distance_angstrom": 2.159}}, "O": {"Al": {"number": 2.407, "median_distance_angstrom": 1.818}, "Hf": {"number": 0.784, "median_distance_angstrom": 2.146}}}, "spectrum": {"note": "Near and below the gap it includes the defect states that so fast a quench leaves.", "photon_energy_ev": [3.0, 3.5, 4.0, 4.5, 5.0, 5.5, 6.0, 6.5, 7.0], "epsilon_2": [0.0, 0.003, 0.103, 0.195, 0.646, 1.275, 2.035, 2.758, 3.217]}, "notes_on_the_results": {"remarks": ["1 of the 6 melts showed Bragg peaks at first, and ended amorphous only when cooled again, faster.", "HSE06's highest filled and lowest empty levels at Γ, which may be a defect's, lie 3.77, 3.53, 3.57, 4.29 eV apart in the cells. It puts the six levels on each side of the gap 0.89 eV further apart, on average, than r²SCAN does.", "Tauc's line is fitted to the cells' mean r²SCAN spectrum of independent electrons, raised by that much, where α is 30,000 to 200,000 cm⁻¹. α first reaches 10,000 cm⁻¹ at 3.90 eV and 100,000 cm⁻¹ at 5.25 eV.", "The cells' own indices are 2.025, 1.995, 2.018, 2.031, and those cells' mean density is 4.760 g/cm³."]}, "run_times": ["melt and quench on the learned potential PET-MAD-S 1.6 (with VASP's single points, to correct its pressure), 6 runs (98 to 105 atoms): 2,846 to 7,466 s each on 4 vCPUs (AMD EPYC, Intel Xeon).", "r²SCAN+rVV10 relaxation in VASP, 6 runs (98 to 105 atoms): 203 to 911 s each on 16 vCPUs (AMD EPYC, Intel Xeon).", "r²SCAN response to a field in VASP, 4 runs (98 atoms): 597 to 900 s each on 16 vCPUs (AMD EPYC, Intel Xeon).", "r²SCAN+rVV10 force constants in VASP, 4 runs (98 atoms): 490 to 710 s each on 16 vCPUs (AMD EPYC, Intel Xeon).", "r²SCAN+rVV10 elastic constants in VASP, 6 runs (98 to 105 atoms): 619 to 802 s each on 16 vCPUs (AMD EPYC, Intel Xeon).", "HSE06 levels in VASP, 4 runs (98 atoms): 81 to 151 s each on 16 vCPUs (AMD EPYC, Intel Xeon).", "r²SCAN optical spectrum in VASP, 4 runs (98 atoms): 552 to 841 s each on 16 vCPUs (AMD EPYC, Intel Xeon)."]}